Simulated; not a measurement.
{"formula": "Sr2LaSnSe5", "space_group": "Cmc2_1", "property": "orbital make-up of the electronic states", "method": {"name": "r²SCAN+rVV10, with Löwdin's projections of the states", "program": "our DFT code", "known_error": "In our tests on 61 crystals, our DFT code and VASP agreed within 0.05 eV on a centre and 1 point on a share nine times in ten, but another choice of orbitals often changes a share by 10 to 60% of itself, and typically moves a centre by 0.1 eV, or by 0.3 for an early metal's d and 0.7 for a metal's p."}, "notes": ["Our DFT code projects the states on free atoms' orbitals, made orthogonal by Löwdin's method, and our own script averages over energy, so counts and shares are approximate.", "A shell's centre is the mean energy of the middle 80% of its filled states, over all its element's atoms, and its marks are the means around their 10% and 90% points. Its count includes its share of the bonds, so a formally empty shell has one too.", "Energies are from the Fermi level, and states are counted down to −12 eV, or −17 for La 5d, Sn 5s, Sn 5p and Se 4p. A shell may have gaps between its marks, so its centre is a mean and needn't be a level. Weight in a distant band can pull a mark far out, and the centre too.", "Densities of states are of both spins, and are converged to about 5%, except beside narrow peaks and in dips. Those at the Fermi level are averaged over about 0.1 eV, so beside a steep edge they take in its tail.", "The rest of the states lies in shells that aren't named, such as most elements' outer s, or in no orbital, as between the atoms. Most metals' empty p shells aren't projected on, so their neighbours' counts and shares take in part of that weight.", "The empty d shell of Sr is projected on for the shares, and not for the counts.", "The d shells of Sr and La are wide enough to take in part of the neighbours' states, so their weight in the filled states and at the Fermi level can be too high.", "The f shell of La is empty in the free atom, so its count is mixed in from other states, and its weight in the filled states and at the Fermi level depends much on the projection.", "These states are calculated without spin–orbit coupling, which would split Se 4p and Sn 5p."], "structure": {"cell": {"a": 4.456, "b": 18.271, "c": 12.816}, "sites": [["Sr", "4a", 0, 0.1116, 0], ["Sr", "4a", 0, 0.1314, 0.3772], ["La", "4a", 0, 0.2134, 0.6713], ["Sn", "4a", 0, 0.465, 0.2296], ["Se", "4a", 0, 0.0489, 0.62], ["Se", "4a", 0, 0.2852, 0.0147], ["Se", "4a", 0, 0.3202, 0.3238], ["Se", "4a", 0, 0.3727, 0.6854], ["Se", "4a", 0, 0.4923, 0.9226]], "relaxed_in": "r²SCAN+rVV10", "starting_structure": "a calculated one from the Alexandria database"}, "values": {"filled_shells": {"La 5d": {"electrons_per_atom": 1.8, "centre_eV": null, "lower_mark_eV": null, "upper_mark_eV": -2.3}, "La 4f": {"electrons_per_atom": 0.2, "centre_eV": -2.42, "lower_mark_eV": -3.7, "upper_mark_eV": -1.7}, "Sn 5s": {"electrons_per_atom": 1.6, "centre_eV": -7.18, "lower_mark_eV": -12.5, "upper_mark_eV": -0.5}, "Sn 5p": {"electrons_per_atom": 2.0, "centre_eV": null, "lower_mark_eV": null, "upper_mark_eV": -2.4}, "Se 4p": {"electrons_per_atom": 4.9, "centre_eV": -3.16, "lower_mark_eV": -4.9, "upper_mark_eV": -2.0}}, "states_at_the_fermi_level_per_eV_per_atom": 0.23, "mean_states_per_eV_per_atom_in_ranges_from_the_fermi_level": {"−1.5 to 0 eV": 0.074, "−0.3 to 0 eV": 0.17, "0 to 0.3 eV": 0.2, "0 to 1.5 eV": 0.14}, "shares_at_the_fermi_level_percent": {"Se 4p": 50, "Sn 5s": 31, "La 5d": 5, "Sn 5p": 4, "Sr 4d": 4, "La 4f": 1, "the rest": 6}, "states_at_the_fermi_level_per_eV_per_atom_of_its_element": {"Sr 4d": 0.042, "La 5d": 0.097, "La 4f": 0.017, "Sn 5s": 0.64, "Sn 5p": 0.085, "Se 4p": 0.21}}, "ground_state": {"method": "r²SCAN+rVV10", "program": "our DFT code", "energy_above_hull_meV_per_atom": 100, "magnetic_order": "none"}, "notes_on_the_results": {"notes": ["Part of La 5d lies far down, among the s bands, which pull its lower mark down to −12.1 eV, and can pull its centre too, which comes out at −4.16 eV, so neither is given as a value.", "Part of Sn 5p lies far down, among the s bands, which pull its lower mark down to −13.6 eV, and can pull its centre too, which comes out at −5.67 eV, so neither is given as a value.", "Within 1.5 eV of the Fermi level the density of states, per eV and atom and averaged over about 0.1 eV, is highest (0.52) at the upper end of that range. Unaveraged, it is under 0.002, as in a gap or a very light band, from about −1.64 to −1.24 eV."]}, "run_times": {"this_property": ["Our DFT code, r²SCAN+rVV10 single point with density of states, 2 runs (18 atoms, 192 k-points, 1,125-point k-mesh for the density of states): 2.6 to 5.8 min each on 16 vCPUs.", "Of these, the runs added for the analysis of the shells (methods run: r²SCAN+rVV10) used 93 vCPU-minutes.", "Of these, the runs added for the analysis of the Fermi level (methods run: r²SCAN+rVV10) used 42 vCPU-minutes.", "A calculation may also rest on runs that weren't added for it."]}}